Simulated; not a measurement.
{"formula": "Y2SiO5", "space_group": "Pnma", "property": "refractive index and optical absorption", "method": {"name": "r²SCAN by independent particles, moved to HSE06's gap, without excitons, local fields, phonons or spin–orbit coupling", "program": "dft", "known_error": "In our tests on 54 crystals with direct gaps over 1.2 eV, it missed the refractive index measured below the gap by 3% on average, while Abbe numbers were about a quarter too high, and absorption near the edge was often only half the measured."}, "notes": ["The onsets share the error of HSE06's gap. In our tests on 19 crystals other than halides to which it gave over 6 eV, HSE06 missed the measured gap, mostly an edge of absorption, by 0.65 eV on average, and was usually too narrow.", "Coordinates of k are in the reciprocal axes of the conventional cell.", "The remaining notes are on the crystal's structure and ground state.", "The gap in r²SCAN is typically 20 to 30% too narrow, by our tests."], "caution": "The crystal's structure or ground state is in some doubt; see the notes after the results.", "structure": {"cell": {"a": 10.12, "b": 3.651, "c": 10.704}, "sites": [["Y", "4c", 0.0999, 0.25, 0.214], ["Y", "4c", 0.1395, 0.25, 0.5527], ["Si", "4c", 0.1827, 0.25, 0.8719], ["O", "4c", 0.0249, 0.25, 0.8436], ["O", "4c", 0.2228, 0.25, 0.0247], ["O", "4c", 0.2662, 0.25, 0.7342], ["O", "4c", 0.2772, 0.25, 0.3744], ["O", "4c", 0.4902, 0.25, 0.1055]], "relaxed_in": "r²SCAN", "starting_structure": "a calculated one from the Alexandria database"}, "values": {"refractive_index_at_long_wavelengths": 1.83, "electronic_permittivity": 3.34, "refractive_index_at_589_nm": 1.85, "refractive_index_at_589_nm_by_polarisation": {"along a": 1.85, "along b": 1.86, "along c": 1.85}, "birefringence_at_long_wavelengths": 0.011, "birefringence_at_589_nm": 0.01, "abbe_number": 58, "onset_of_direct_absorption_at_1_per_μm_eV": 6.49, "onset_above_band_gap_eV": 0.42, "onset_of_direct_absorption_at_10_per_μm_eV": 7.33, "direct_absorption_at_589_nm_per_μm": 0, "efficiency_of_an_ideal_solar_cell_0.5_μm_thick_by_direct_absorption_percent": 0.0}, "measured": ["Measured on Y2SiO5 (C2/c): electronic permittivity 3.12 (middle principal value, infrared generalized ellipsometry).", "Measured on Y2SiO5 (C2/c): electronic permittivity 3.16 (greatest principal value, infrared generalized ellipsometry).", "Measured on Y2SiO5 (phase not stated): refractive index 1.8 (single crystal, at 420 nm).", "Measured on Y2SiO5 (C2/c): refractive index 1.8 (at 420 nm, at emission peak wavelength).", "Measured on Y2SiO5 (monoclinic C, C2/c): refractive index 1.8 (single crystal)."], "ground_state": {"method": "r²SCAN", "program": "dft", "energy_above_hull_meV_per_atom": 80, "magnetic_order": "none"}, "notes_on_the_results": {"notes": ["Every transition is moved up by 1.19 eV, which makes the least direct gap 6.36 eV, as in HSE06. The band gap in HSE06 is 6.07 eV, and without phonons nothing is absorbed between the two.", "The transition across r²SCAN's least direct gap, at a point near k = (0, 0.39, 0), is forbidden or nearly so: its Kane energy 2|p|²/m is under 0.01 eV. The first transition at that point whose mean Kane energy is 1 eV or more lies 1.76 eV higher.", "Some polarisation reaches 1 per μm at 6.46 eV, and each has done so by 6.81 eV. But they don't all reach it at once until 7.09 eV. By axis, it is first reached at 6.63 eV along a, 6.80 eV along b and 6.46 eV along c.", "Up to 13 eV, the mean ε₂, smoothed, has peaks of 4.6 at 9.4 eV and 4.8 at 12.0 eV.", "The remaining notes are on the crystal's structure and ground state.", "The crystal lies 80 meV per atom above another structure of this formula, a measured one (COD 1542007) in space group C2/c."]}, "run_times": {"this_property": ["HSE06 single point with band energies (32 atoms, 12 k-points, bands at 7 k-points): 34 s on 16 vCPUs (AMD EPYC).", "r²SCAN single point with independent-particle optics, 2 runs (32 atoms, 40 k-points): 30 s (1 k-point for the optics, 97 empty bands) and 8.4 min (129 empty bands) on 4 vCPUs (AMD EPYC).", "Together these used 45 vCPU-minutes."]}}